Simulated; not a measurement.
{"formula": "Cs2Sr2NpO6", "space_group": "C2/m", "property": "band gap", "method": {"name": "HSE06, without phonons or spin–orbit coupling", "program": "dft", "known_error": "We have no test on such magnets, and in our tests on four magnetic dioxides of actinides HSE06 missed the measured gap by 0.3 eV on average."}, "notes": ["Spin–orbit coupling, which is left out, splits a partly filled f shell, and may change this gap markedly.", "Coordinates of k are in the reciprocal axes of the conventional cell.", "The remaining notes are on the crystal's structure and ground state.", "A partly filled 5f shell has several states in r²SCAN, and a calculation can end in one that is up to 0.1 eV per atom above the lowest, with another gap and another ranking of the magnetic orders.", "The ground state's moments on neptunium are the spins alone, without the orbital moments that spin–orbit coupling brings. The real moments on neptunium, and their order, may be quite different, or they may vanish.", "r²SCAN puts the filled 5f levels of neptunium too high and the empty ones too low, so the real gap may be much wider than r²SCAN's, as it was by 1.5 to 2 eV in our tests of three dioxides.", "r²SCAN can choose the wrong magnetic order, or give one to a crystal that really has none."], "caution": "The crystal's structure or ground state is in some doubt; see the notes after the results.", "structure": {"cell": {"a": 6.346, "b": 10.735, "c": 7.22, "beta": 106.88}, "sites": [["Cs", "4g", 0, 0.1706, 0], ["Sr", "4h", 0, 0.3363, 0.5], ["Np", "2c", 0, 0, 0.5], ["O", "4i", 0.2198, 0, 0.3342], ["O", "8j", 0.1914, 0.1434, 0.66]], "relaxed_in": "r²SCAN", "starting_structure": "a calculated one from the Alexandria database"}, "values": {"band_gap_eV": 4.29, "gap_type": "direct", "valence_top_at": "Γ", "conduction_bottom_at": "Γ", "least_direct_gap_eV": 4.29, "band_gap_with_spin_orbit_eV": null}, "ground_state": {"method": "r²SCAN", "program": "dft", "energy_above_hull_meV_per_atom": 21, "band_gap_eV": 2.23, "band_gap_with_spin_orbit_eV": 1.91, "magnetic_order": "ferromagnetic", "kind_of_order_is_decided_in_this_method": false}, "notes_on_the_results": {"notes": ["Both edges belong to the majority spin.", "The valence bands are as high at a point near k = (0, 0.67, 0), to within 0.01 eV.", "HSE06 with spin–orbit coupling isn't set up here for magnets. The change that the coupling makes in r²SCAN would leave a gap of 3.96 eV, but what it does to this partly filled shell there needn't hold in HSE06.", "The remaining notes are on the crystal's structure and ground state.", "The magnetic order is undecided, since the lowest states are too close to rank with confidence."]}, "run_times": {"this_property": ["HSE06 single point with band energies, 2 runs (11 atoms, 30 k-points, bands at 5 k-points, spin-polarised): 2.9 to 5.0 min each on 16 vCPUs (Intel Xeon).", "PBEsol+U single point, 2 runs (11 atoms, 18 k-points, spin-polarised): 14 s each on 4 vCPUs (Intel Xeon).", "PBEsol+U search for the lowest filling of the orbitals (11 atoms, 18 k-points, spin-polarised, light settings): 1.9 min on 4 vCPUs (Intel Xeon).", "Together these used 2.2 vCPU-hours."]}}